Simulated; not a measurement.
{"formula": "C6ON4", "space_group": "P2_1/c", "property": "effective masses", "method": {"name": "r²SCAN+rVV10 without spin–orbit coupling or phonons, as the bare bands' conductivity masses, averaged over each edge's carriers at 300 K", "program": "The DFT code and BoltzTraP2 26.3.1"}, "notes": ["A carrier's mass is the harmonic mean over directions.", "The distance to the next band is the least at one k-point, among the states within 0.1 eV of the edge.", "A density-of-states mass gives the effective density of states at 300 K, and can lie under the conductivity mass where a band isn't parabolic.", "The remaining notes are on the crystal's structure and ground state.", "In a crystal of molecules, the gap in r²SCAN+rVV10 was typically 35 to 45% narrower than by G₀W₀ in our tests."], "structure": {"cell": {"a": 9.422, "b": 5.87, "c": 12.031, "beta": 112.84}, "sites": [["C", "4e", 0.0851, 0.1856, 0.3613], ["C", "4e", 0.2237, 0.0518, 0.393], ["C", "4e", 0.2314, 0.6588, 0.957], ["C", "4e", 0.2394, 0.2041, 0.2018], ["C", "4e", 0.3049, 0.0603, 0.3066], ["C", "4e", 0.3838, 0.643, 0.7948], ["O", "4e", 0.3642, 0.1726, 0.4205], ["N", "4e", 0.0264, 0.7086, 0.673], ["N", "4e", 0.1817, 0.1775, 0.6204], ["N", "4e", 0.2422, 0.6676, 0.5042], ["N", "4e", 0.4447, 0.69, 0.2894]], "relaxed_in": "r²SCAN+rVV10", "starting_structure": "a measured one from the Crystallography Open Database"}, "values": {"electron_mass_mₑ": 3.7, "electron_masses_by_direction_mₑ": {"at 4° from [10−1]": 2.1, "at 19° from [101]": 4.8, "along b": 7.8}, "electron_density_of_states_mass_mₑ": 3.9, "effective_density_of_conduction_states_at_300_K_per_cm3": 1.9e+20, "conduction_bottom_at": "Γ", "distance_to_the_next_conduction_band_eV": 0.0, "hole_mass_mₑ": 4.7, "hole_masses_by_direction_mₑ": {"along b": 3.1, "at 6° from [10−1]": 4.8, "at 21° from [101]": 9.3}, "hole_density_of_states_mass_mₑ": 4.1, "effective_density_of_valence_states_at_300_K_per_cm3": 2.1e+20, "valence_top_at": "Γ", "distance_to_the_next_valence_band_eV": 0.0}, "ground_state": {"method": "r²SCAN+rVV10", "program": "dft", "energy_above_hull_meV_per_atom": 761, "magnetic_order": "none"}, "notes_on_the_results": {"notes": ["The remaining notes are on the crystal's structure and ground state.", "Its volume ends 6% smaller than in the measured structure from which it began. The calculation leaves out thermal and zero-point expansion."], "on_the_method": {"known_error": "We have no test on crystals of molecules or on bands as narrow as its electrons' and holes', whose masses depend strongly on the functional, and whose real carriers often hop as small polarons."}}, "run_times": {"this_property": ["r²SCAN+rVV10 single point with band energies, 5 runs (44 atoms, 18 k-points): from 17 s (bands at 33 k-points) to 2.5 min (bands at 320 k-points) on 16 vCPUs (Intel Xeon), summing to 6.3 min.", "BoltzTraP2, band interpolation and Boltzmann transport (44 atoms, 8 bands, 381 irreducible k-points): 3 s on 4 vCPUs (AMD EPYC).", "Together these used 1.7 vCPU-hours."]}}